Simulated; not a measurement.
{"formula": "Na3Cu2IrO6", "space_group": "C2/m", "property": "Mössbauer parameters", "of": {"nucleus": "193Ir"}, "method": {"name": "r²SCAN", "program": "dft", "known_error": "These runs use the DFT code's usual PAW data, as the ground state did."}, "notes": ["The hyperfine field rests on the calculated magnetic order, leaves out its orbital and dipolar parts, which can be as large, and isn't given as a value. It has hardly been tested at this nucleus, and may be several times off.", "Spin–orbit coupling is left out, which can move the gradients at and beside Ir. In our tests it moved some heavy elements' by next to nothing, and Bi's in Bi₂Se₃ by over half.", "The gradients are those of the magnetic state, whose order, uneven filling of the orbitals or slight distortion can give a site a gradient or an asymmetry that the structure's symmetry forbids.", "The gradient at Ir depends on how its open d shell is filled, which spin–orbit coupling, left out here, can change. In our tests on four salts of Fe with nearly degenerate d orbitals, the splittings were mostly 1.6 to 3 times too large.", "The remaining notes are on the crystal's structure and ground state.", "The magnetic orders were compared without spin–orbit coupling, which is strong on Ir, and can change which is lowest.", "r²SCAN+U can choose the wrong magnetic order, or give one to a crystal that really has none.", "Where Cu is beyond divalent, the gap and the moments can be false: r²SCAN with a U gave both to LaCuO₃, whose films are paramagnetic metals (Wang et al., arXiv:2504.07369, 2025)."], "caution": "The crystal's structure or ground state is in some doubt; see the notes after the results.", "values": {"sites": {"Ir": {"isomer_shift_mm_per_s": -0.15, "quadrupole_splitting_mm_per_s": -2.46, "Vzz_1e21_V_per_m2": -15.7, "asymmetry": 0.28, "Vzz_axis": "towards a neighbouring O", "contact_hyperfine_field_T": null}}}, "structure": {"cell": {"a": 5.638, "b": 8.87, "c": 5.67, "beta": 112.95}, "sites": [["Na", "2a", 0, 0, 0], ["Na", "4g", 0, 0.3301, 0], ["Cu", "4h", 0, 0.1662, 0.5], ["Ir", "2d", 0, 0.5, 0.5], ["O", "4i", 0.2472, 0, 0.6771], ["O", "8j", 0.2066, 0.3368, 0.7183]], "relaxed_in": "r²SCAN+U (U = 3 eV on Cu)", "starting_structure": "a calculated one, made by putting other elements into a structure from the Materials Project or the Crystallography Open Database and relaxing it with the learned potential PET-OMat"}, "ground_state": {"method": "r²SCAN+U", "program": "dft", "energy_above_hull_meV_per_atom": 29, "magnetic_order": "antiferromagnetic"}, "notes_on_the_results": {"notes": ["The parameters are for atoms at rest. Velocities are for the γ ray of 73 keV. They are calculated without the U, on the structure and in the magnetic order that r²SCAN+U gave. The splitting has the sign of eQVzz, for the ground level's tabulated quadrupole moment Q of +751 mb (Stone, IAEA, INDC(NDS)-0833, 2021).", "At Ir the calculation gives a contact hyperfine field of size 57.5 T.", "By Löwdin's projections in the DFT code, Ir's d orbitals hold 6.83 electrons, and dxy + dx²−y² − (dxz + dyz)/2 − dz² is −0.20, with z along the axis of Vzz. These counts move charge from anions to cations, so they compare only between sites with like neighbours, and to about 0.03 electron. A positive imbalance makes Vzz more positive, but uneven p orbitals, which aren't counted, often outweigh it.", "The isomer shift is against Ir metal, from the density at the nucleus by a straight line that is fitted to the measured shifts of 7 sites. So few sites make the known error itself unsure, and five of them are complex ions, which we calculated in salts of our own choice.", "The remaining notes are on the crystal's structure and ground state.", "In its magnetic order, a distortion strains the crystal by up to 0.8% and shifts atoms by up to 0.06 Å, which is averaged out in the structure that is given.", "The electrons with a U may settle in several states, and this is the lowest that a search found in this cell.", "The crystal has moments on Ir, which has no U, and in our tests on such compounds the gap in r²SCAN+U was typically a third of HSE06's.", "We don't give the band gap with spin–orbit coupling, which is in doubt."]}, "run_times": {"this_property": ["r²SCAN single point with electric field gradients (24 atoms, 168 k-points, spin-polarised): 2.1 min on 16 vCPUs (Intel Xeon).", "r²SCAN single point, 3 runs (24 atoms, spin-polarised): from 23 s (40 k-points) to 2.1 min (168 k-points) on 16 vCPUs (Intel Xeon), summing to 4.1 min.", "Together these used 99 vCPU-minutes."]}}